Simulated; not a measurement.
{"formula": "Sc2Ni2BiSb", "space_group": "Pm", "property": "relaxed structure and formation energy", "method": {"name": "r²SCAN", "program": "dft", "known_error": "On compounds other than oxides and halides in our tests, it missed measured formation enthalpies by 0.06 eV per atom and volumes by 1.6% on average. Its competing phases and elements may have used any of our builds. Put on one zero, their energies agreed within 0.13 meV per atom in nine of ten, but about one magnetic run in fifty ended in another state."}, "notes": ["A learned potential took the relaxation's first steps, and DFT finished it. No distortion of lower symmetry was looked for, except any that an order of spins or orbitals brings, so the crystal may be unstable against one.", "The values with spin–orbit coupling rest on a further run, with no atom moved. All the others leave it out. In our tests on four compounds of Pb, formation energies lay 0.12 eV per atom below measured enthalpies on average without the coupling, and 0.03 below with it.", "The hull is built from a list of measured and predicted phases of these elements, in the same method. Most of those were relaxed by a learned potential and then loosely by DFT, which in a few left the potential's cell as it was.", "In our tests the cohesive energies of 22 transition metals missed by 0.4 eV per atom on average, and a compound carries its elements' errors in proportion.", "Without spin–orbit coupling, which lowers free atoms of Tl, Pb, Bi and Po, the cohesive energy is too high.", "A label such as Sc1 counts that element's sites, in the structure's order.", "Our list of phases has no other structure of this formula, so none was compared.", "Its band edges weren't searched for again with spin–orbit coupling, so its gap with that may be too wide. Its two gaps alone don't show whether spin–orbit coupling has inverted the bands.", "Without spin–orbit coupling, the gap in r²SCAN of a compound of Pb, Bi or Po can be far wider than the real one, as it is in PbTe and Bi₂Te₃."], "caution": "Some of these results are doubtful; see the notes after them.", "structure": {"cell": {"a": 8.69, "b": 4.342, "c": 13.032, "beta": 109.45}, "sites": [["Sc", "1a", 0, 0, 0], ["Sc", "1a", 0.2483, 0, 0.5042], ["Sc", "1a", 0.4932, 0, 0.9994], ["Sc", "1a", 0.7472, 0, 0.5016], ["Sc", "1b", 0.1249, 0.5, 0.7509], ["Sc", "1b", 0.3727, 0.5, 0.2526], ["Sc", "1b", 0.6172, 0.5, 0.7484], ["Sc", "1b", 0.8733, 0.5, 0.2535], ["Ni", "1a", 0.1901, 0, 0.8777], ["Ni", "1a", 0.4368, 0, 0.3821], ["Ni", "1a", 0.6771, 0, 0.8723], ["Ni", "1a", 0.9378, 0, 0.3815], ["Ni", "1b", 0.0638, 0.5, 0.1235], ["Ni", "1b", 0.3089, 0.5, 0.6267], ["Ni", "1b", 0.5533, 0.5, 0.1243], ["Ni", "1b", 0.8075, 0.5, 0.6213], ["Bi", "1a", 0.1228, 0, 0.2519], ["Bi", "1a", 0.622, 0, 0.2517], ["Bi", "1a", 0.872, 0, 0.7506], ["Bi", "1b", 0.7466, 0.5, 0.0006], ["Sb", "1a", 0.3713, 0, 0.751], ["Sb", "1b", 0.2475, 0.5, 0.0009], ["Sb", "1b", 0.4968, 0.5, 0.5017], ["Sb", "1b", 0.9977, 0.5, 0.502]], "relaxed_in": "r²SCAN", "before_relaxation": {"source": "a calculated one from the Open Quantum Materials Database", "space_group": "Pm", "cell": {"a": 8.739, "b": 4.367, "c": 13.106, "beta": 109.45}, "sites": [["Sc", "1a", 0, 0, 0], ["Sc", "1a", 0.2457, 0, 0.5047], ["Sc", "1a", 0.4932, 0, 0.9997], ["Sc", "1a", 0.7445, 0, 0.5019], ["Sc", "1b", 0.1238, 0.5, 0.7513], ["Sc", "1b", 0.3713, 0.5, 0.2531], ["Sc", "1b", 0.6156, 0.5, 0.7485], ["Sc", "1b", 0.8719, 0.5, 0.254], ["Ni", "1a", 0.1901, 0, 0.8781], ["Ni", "1a", 0.4343, 0, 0.3827], ["Ni", "1a", 0.6764, 0, 0.8725], ["Ni", "1a", 0.9356, 0, 0.3822], ["Ni", "1b", 0.0636, 0.5, 0.1237], ["Ni", "1b", 0.3067, 0.5, 0.627], ["Ni", "1b", 0.553, 0.5, 0.1246], ["Ni", "1b", 0.8049, 0.5, 0.6215], ["Bi", "1a", 0.1208, 0, 0.2521], ["Bi", "1a", 0.6202, 0, 0.2521], ["Bi", "1a", 0.8712, 0, 0.7508], ["Bi", "1b", 0.7466, 0.5, 0.0009], ["Sb", "1a", 0.3702, 0, 0.7512], ["Sb", "1b", 0.2476, 0.5, 0.0012], ["Sb", "1b", 0.4941, 0.5, 0.502], ["Sb", "1b", 0.9952, 0.5, 0.5025]]}}, "values": {"formation_energy_eV_per_atom": -0.843, "energy_above_hull_meV_per_atom": 2, "cohesive_energy_eV_per_atom": 4.54, "band_gap_eV": 0.3, "gap_is_direct": true, "least_direct_gap_eV": 0.3, "density_g_per_cm3": 7.71, "volume_Å3_per_atom": 19.32, "magnetic_order": "none", "formation_energy_with_spin_orbit_eV_per_atom": -0.82, "band_gap_with_spin_orbit_eV": 0.25, "least_direct_gap_with_spin_orbit_eV": 0.25, "dimensions_of_bonding": 3, "is_polar": true, "nearest_neighbours_Å": {"Sc–Ni": 2.58, "Ni–Sb": 2.6, "Ni–Bi": 2.68}, "neighbours": {"Sc1 and Sc6": "4 Ni at 2.65 to 2.74 Å, 2 Sb at 3.05 to 3.09 Å and 4 Bi at 3.07 to 3.10 Å", "Sc2": "4 Ni at 2.64 Å, 5 Sb (1 at 3.03 and 4 at 3.07 Å) and 1 Bi at 3.10 Å", "Sc3 and Sc7": "4 Ni at 2.58 to 2.70 Å, 3 Sb at 3.03 to 3.05 Å and 3 Bi at 3.09 to 3.10 Å", "Sc4": "4 Ni (2 at 2.62 and 2 at 2.63 Å), 2 Bi at 3.06 and 3.07 Å and 4 Sb at 3.07 Å", "Sc5": "4 Ni (1 at 2.63, 2 at 2.67 and 1 at 2.71 Å), 4 Sb (2 at 3.05, 1 at 3.06 and 1 at 3.07 Å) and 2 Bi at 3.09 Å", "Sc8": "4 Ni (2 at 2.68 and 2 at 2.73 Å), 1 Sb at 3.05 Å and 5 Bi (4 at 3.07 and 1 at 3.11 Å)", "Ni1": "4 Sc (1 at 2.58, 1 at 2.65 and 2 at 2.67 Å), 3 Sb (1 at 2.63 and 2 at 2.65 Å) and 1 Bi at 2.71 Å", "Ni2, Ni4 and Ni8": "2 Sb at 2.62 to 2.63 Å, 4 Sc at 2.62 to 2.71 Å and 2 Bi at 2.69 to 2.70 Å", "Ni3, Ni5 and Ni7": "1 Sb at 2.60 to 2.61 Å, 4 Sc at 2.65 to 2.74 Å and 3 Bi at 2.68 to 2.69 Å", "Ni6": "4 Sc (1 at 2.62, 1 at 2.63 and 2 at 2.64 Å) and 4 Sb (3 at 2.65 and 1 at 2.66 Å)", "Bi1, Bi2, Bi3 and Bi4": "4 Ni at 2.68 to 2.71 Å and 6 Sc at 3.06 to 3.11 Å", "Sb1, Sb2, Sb3 and Sb4": "4 Ni at 2.60 to 2.66 Å and 6 Sc at 3.03 to 3.09 Å"}, "lowest_mixture_of_other_formulas": [{"formula": "ScNiBi", "space_group": "F-43m", "share_of_atoms": 0.5, "formation_energy_eV_per_atom": -0.703, "structure_is_from": "the Materials Project"}, {"formula": "ScNiSb", "space_group": "F-43m", "share_of_atoms": 0.5, "formation_energy_eV_per_atom": -0.986, "structure_is_from": "the Materials Project"}], "energy_above_that_mixture_meV_per_atom": 2}, "notes_on_the_results": {"notes": ["With a gap as narrow as this crystal's, r²SCAN can put the wrong valley lowest, as it does in Ge.", "The formation energy is relative to hcp Sc (ferromagnetic in r²SCAN, unlike the real metal; the moments lower that metal by about 40 meV per Sc atom), ferromagnetic fcc Ni, rhombohedral Bi and rhombohedral Sb.", "No moments survive from a start with parallel spins.", "The band gap is direct, at Γ. The conduction bands are as low at the zone-boundary point k = (0, 0.5, 0.5), to within 0.01 eV. Here k is in the reciprocal axes of the conventional cell."]}, "run_times": {"relaxation_and_ground_state": ["The learned potential PET-OMat, first guess at the structure, which DFT may not use (24 atoms): 11 s on 4 vCPUs (AMD EPYC).", "r²SCAN single point, 3 runs (24 atoms): from 21 s (24 k-points, light settings) to 60 s (18 k-points, spin-polarised) on 4 vCPUs (AMD EPYC), summing to 1.9 min.", "r²SCAN single point, 3 runs (24 atoms): from 16 s (24 k-points, spin-polarised, light settings) to 43 s (144 k-points) on 16 vCPUs (AMD EPYC), summing to 87 s.", "r²SCAN relaxation (24 atoms, 48 k-points, 4 steps): 19 s on 16 vCPUs (AMD EPYC).", "r²SCAN single point with band energies, 2 runs (24 atoms, 48 k-points): 23 s (bands at 16 k-points) and 45 s (bands at 99 k-points) on 16 vCPUs (AMD EPYC).", "r²SCAN+SOC single point with band energies (24 atoms, 24 k-points, bands at 12 k-points): 59 s on 16 vCPUs (AMD EPYC).", "Together these used 70 vCPU-minutes."]}}